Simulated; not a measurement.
{"property": "hyperfine couplings of a paramagnetic defect, as ESR and ENDOR would see them", "host": "zinc-blende GaAs", "formula": "GaAs", "defect": "Ag on a site of Ga", "symbol": "Ag_Ga", "charge": -1, "spin_S": "1/2", "method": "Every coupling is calculated by DFT, and not measured, in the plane-wave PAW program VASP 6.6.1 (a patched build), with the tensors as in Szász, Hornos, Marsman and Gali (Phys. Rev. B 88, 075202). Each is under its method's name: the screened hybrid HSE06; DD-PBE0, an unscreened hybrid with a share of 1/ε∞ = 0.086 of exact exchange (with ε∞ from r²SCAN in our DFT code); the meta-GGA r²SCAN; or the GGA PBEsol. With less exact exchange a trapped carrier tends to spread further. The cell has 216 sites, on r²SCAN's lattice from our DFT code, with one mean-value k-point, a cutoff of 400 eV and the PAW files Ag_sv_GW, As_GW and Ga_GW. The starting structure and the spin came from an earlier search over sites, shapes and spins, in r²SCAN and HSE06 in our DFT code. HSE06 relaxed it at that spin, aiming at forces under 0.05 eV/Å. Each method was then made self-consistent at that one structure and spin, from HSE06's orbitals. To show the one k-point's error, which is probably smaller in the hybrids, PBEsol was also run on a 2×2×2 Monkhorst–Pack mesh. The contact term includes VASP's perturbative term for the core's polarisation at Ag, which VASP finds with a GGA's potential in every method. It leaves out the frozen core's polarisation at As and Ga. No quadrupole coupling is given for Ga, as the field gradient there depends too much on the PAW file or on spin–orbit coupling. The calculation is scalar-relativistic, with no spin–orbit coupling, and so has no g shift and no orbital term. It has no vibrations either. Nuclear spins, moments and abundances are from EasySpin's table, after Stone (IAEA INDC(NDS)-0658 and 0650).", "lab_check": "For transition-metal guests' own nuclei, the method missed its check against 28 measured couplings: HSE06's median error in a coupling's size was 39%, with 8 within 30%. DD-PBE0's was 39%, r²SCAN's 51% and PBEsol's 48%. Even the 16 d³ and d⁵ ions of V to Fe, which have little orbital moment, were all too small in size in HSE06, by 30 to 57%. The 5 d⁷ and d⁸ ions of Co, Ni and Cu, whose orbital term is left out, were all too large, by 15 to 216%. For nuclei other than transition-metal guests' own, the method passed its check against 73 measured couplings of 45 centres: HSE06's median error in a coupling's size was 7%, with 65 within 30%. DD-PBE0's was 7%, r²SCAN's 10% and PBEsol's 19%. HSE06's median error in 16 measured quadrupole couplings' sizes was 8%, and 58 of 71 centres had the point group of their source's model. Signs weren't checked, and many of the measured values were read from abstracts or from others' tables. Another 8 measured centres have no finished calculation.", "known_error": "In tests in HSE06 on a few centres, the largest coupling of the atom with the most spin changed by up to 7% in a cell twice as large (5 centres, in SiC, AlN, Si₃N₄ and HfO₂), by up to 3% with a higher cutoff and finer grids (9 centres), and by under 1% when relaxed further (10). In the first two of those tests, weaker couplings changed by up to 11% and 6%. All of those were at the Γ point. For five more centres in smaller cells of InGaZnO₄, In₂O₃ and ZnO, three of them at a mean-value point, the higher cutoff and finer grids changed none by over 4%. In narrower gaps the spin reaches further, and the errors are larger: for Se⁺ in Si, in PBEsol, 512 sites on a mesh changed the nearest Si's coupling by about 20%, and a weaker one by over a factor of two. Each PAW file was tested on a few small radicals or free ions, against all-electron X2C in PySCF in the same functional, with the coupling's operator by our own code. Each isotope below has VASP's error in a for the worst test with s-like spin, and for the worst with pure p or d spin, whose a comes from polarisation alone, where there was such a test. Those errors are percentages of the all-electron HSE06 value, and a positive one lies on the side away from zero. With p or d spin, much of r²SCAN's and PBEsol's difference from HSE06 in a is this error in the core's treatment, so b and the atoms' spins compare the functionals more fairly. The field gradients weren't tested in that way. Quadrupole couplings of B, Zn, Ga, Ge and In may be somewhat off. Searching 47 defects again, with three times the random moves, found a state that was over 0.1 eV lower at 5 of their 154 stable charges (3%), all in oxides.", "definitions": "Couplings are for H = S·A·I, with the state's whole spin S, and include the sign of the isotope's magnetic moment. The isotropic part a is the contact term. The axial part b is half of the dipolar principal value of largest size, so an axial tensor has a + 2b along its axis and a − b across it. At g = 2, 28.0 MHz splits a line by 1 mT. Vzz is the electric field gradient's principal value of largest size, and η is |Vxx − Vyy|/|Vzz|. In the methods other than HSE06, b and Vzz are from the principal values whose axes lie nearest to HSE06's. An atom's spin is the net spin, in electrons, of all the space that is nearer to it than to any other atom, so a vacancy's is shared among its neighbours. The parts by angular momentum are those within its PAW sphere, which misses much of a diffuse orbital and can take in some of a neighbour's. Places are in Å from the defect's middle. They and the axes are in the Cartesian frame of the primitive cell below. A small v is a vacancy.", "notes": ["In PBEsol on the mesh a level is partly filled, or a filled one lies above an empty one, so there the state isn't a gapped ground state at this spin.", "In PBEsol the largest coupling of the atom with the most spin differs between the one k-point and the mesh by 25% of the larger, so the other methods' values may be rough too.", "Spin lies in the d shell of Ag. Except in high-spin d⁵ and octahedral d³, the missing orbital term can change its couplings by up to a factor of three, or even their sign."], "structure_in_HSE06": {"in_words": "One Ag lies on a 4-fold site of Ga, with 4 As at 2.51 to 2.55 Å.", "atoms_as_element_x_y_z_spin": ["Ag 0.00 0.00 0.00 0.13", "As 1.51 -1.41 -1.43 0.05", "As -1.44 1.48 -1.43 0.01", "As -1.43 -1.40 1.53 0.09", "As 1.48 1.45 1.50 0.30"]}, "spin_on_all_atoms_by_element": {"HSE06": {"Ag": 0.14, "As": 0.76, "Ga": 0.1}, "DD-PBE0": {"Ag": 0.12, "As": 0.75, "Ga": 0.13}, "r²SCAN": {"Ag": 0.13, "As": 0.76, "Ga": 0.11}, "PBEsol": {"Ag": 0.11, "As": 0.74, "Ga": 0.15}, "PBEsol on the mesh": {"Ag": 0.11, "As": 0.74, "Ga": 0.15}}, "isotopes": {"¹⁰⁷Ag": {"I": "1/2", "γ/2π_MHz/T": -1.731, "natural_abundance_percent": 51.839, "tests_on_radicals": {"with pure d spin": {"all_electron_a_in_HSE06_MHz": 108, "VASP's_error_percent": {"HSE06": 2}}, "with s-like spin": {"all_electron_a_in_HSE06_MHz": -1759, "VASP's_error_percent": {"HSE06": 1, "r²SCAN": 1, "PBEsol": 0}}, "VASP's_error_in_b_in_HSE06_percent": 1}}, "⁷⁵As": {"I": "3/2", "γ/2π_MHz/T": 7.315, "Q_barn": 0.314, "natural_abundance_percent": 100.0, "tests_on_radicals": {"with s-like spin": {"all_electron_a_in_HSE06_MHz": 1127, "VASP's_error_percent": {"HSE06": 2, "r²SCAN": -3, "PBEsol": 3}}, "with pure p spin": {"all_electron_a_in_HSE06_MHz": -25.0, "VASP's_error_percent": {"HSE06": 43, "r²SCAN": 218, "PBEsol": -30}}, "VASP's_error_in_b_in_HSE06_percent": 1}}, "⁶⁹Ga": {"I": "3/2", "γ/2π_MHz/T": 10.248, "Q_barn": 0.171, "natural_abundance_percent": 60.108, "tests_on_radicals": {"with s-like spin": {"all_electron_a_in_HSE06_MHz": 1783, "VASP's_error_percent": {"HSE06": 1, "r²SCAN": -4, "PBEsol": 1}}, "with pure p spin": {"all_electron_a_in_HSE06_MHz": -310, "VASP's_error_percent": {"HSE06": 6, "r²SCAN": 39, "PBEsol": 2}}, "VASP's_error_in_b_in_HSE06_percent": 3}}}, "about_the_shells": "No symmetry was imposed on the runs. The approximate point group has those of the crystal's operations that keep the nearby atoms within 0.07 Å (0.2 Å in a flexible network, if its bonds match), and the main spins and their couplings within 15%, in HSE06 or on a mesh if one was run. Spins and tensors are averaged over it, since the supercell and its k-point often have less symmetry than the defect. Where they split like nuclei by more than that, the group found is too low. A shell is the nuclei of one element that lie about as far from the defect's middle and whose principal values match within about 5% of the largest, by symmetry or by chance. Its values are their mean, and its place, neighbours and axis are those of one of them. Only the defect's own atoms, those with the most spin and the most strongly coupled are given, and none that lies nearly as close to the defect's image in the next cell. The values are for one frozen structure, whose spin can be gathered on fewer atoms than ESR finds. A real centre that hops or tunnels between like distortions shows their average, and one on another of the host's sites may differ.", "shells": [{"nucleus": "¹⁰⁷Ag", "count": 1, "role": "the defect's own", "place_Å": "0.00 0.00 0.00", "from_the_nearest_atom_with_the_most_spin_Å": 2.55, "neighbours": "4 As at 2.51 to 2.55 Å", "spin_on_each_atom": {"HSE06": 0.135, "DD-PBE0": 0.124, "r²SCAN": 0.131, "PBEsol": 0.111, "PBEsol on the mesh": 0.112}, "spin_in_its_sphere_in_HSE06": {"s": -0.002, "p": 0.012, "d": 0.081}, "isotropic_a_MHz": {"HSE06": 29.0, "DD-PBE0": 17.5, "r²SCAN": 22.0, "PBEsol": 7.93, "PBEsol on the mesh": 8.36}, "core's_part_of_a_in_HSE06_MHz": 3.68, "axial_b_MHz": {"HSE06": -11.7, "DD-PBE0": -9.74, "r²SCAN": -10.3, "PBEsol": -8.21, "PBEsol on the mesh": -5.18}, "principal_values_in_HSE06_MHz": [44.9, 36.6, 5.52], "axis_of_b_in_HSE06": "0.58 0.67 0.48"}, {"nucleus": "⁷⁵As", "count": 1, "role": "the one with the most spin in HSE06", "caution": "Some of these results are doubtful; see the notes after them.", "place_Å": "1.48 1.45 1.50", "neighbours": "3 Ga at 2.42 to 2.44 Å and 1 Ag at 2.55 Å", "spin_on_each_atom": {"HSE06": 0.3, "DD-PBE0": 0.241, "r²SCAN": 0.255, "PBEsol": 0.195, "PBEsol on the mesh": 0.157}, "spin_in_its_sphere_in_HSE06": {"s": 0.009, "p": 0.162}, "isotropic_a_MHz": {"HSE06": 150, "DD-PBE0": 105, "r²SCAN": 134, "PBEsol": 93.6, "PBEsol on the mesh": 70.0}, "axial_b_MHz": {"HSE06": 109, "DD-PBE0": 86.9, "r²SCAN": 92.3, "PBEsol": 70.2}, "principal_values_in_HSE06_MHz": [367, 42.2, 40.8], "axis_of_b_in_HSE06": "0.56 0.65 0.52", "quadrupole_coupling_eQVzz/h_MHz": {"HSE06": 47.4, "DD-PBE0": 26.9, "r²SCAN": 27.1, "PBEsol": 17.1, "PBEsol on the mesh": -19.2}, "η_in_HSE06": 0.01, "notes_on_the_results": {"caution": ["Between the one k-point and the mesh, PBEsol differs by over a third in this shell's quadrupole coupling, so every method is rough there."]}}, {"nucleus": "⁷⁵As", "count": 1, "place_Å": "-1.43 -1.40 1.53", "from_the_nearest_atom_with_the_most_spin_Å": 4.06, "neighbours": "3 Ga at 2.40 to 2.44 Å and 1 Ag at 2.51 Å", "spin_on_each_atom": {"HSE06": 0.094, "DD-PBE0": 0.086, "r²SCAN": 0.088, "PBEsol": 0.075, "PBEsol on the mesh": 0.073}, "spin_in_its_sphere_in_HSE06": {"s": 0.003, "p": 0.051, "d": 0.001}, "isotropic_a_MHz": {"HSE06": 54.1, "DD-PBE0": 39.9, "r²SCAN": 53.7, "PBEsol": 35.3, "PBEsol on the mesh": 32.5}, "axial_b_MHz": {"HSE06": 34.3, "DD-PBE0": 31.4, "r²SCAN": 32.2, "PBEsol": 27.1, "PBEsol on the mesh": 22.8}, "principal_values_in_HSE06_MHz": [123, 20.7, 18.9], "axis_of_b_in_HSE06": "0.63 0.74 -0.23", "quadrupole_coupling_eQVzz/h_MHz": {"HSE06": -66.0, "DD-PBE0": -65.1, "r²SCAN": -66.0, "PBEsol": -64.2, "PBEsol on the mesh": -56.8}, "η_in_HSE06": 0.34}, {"nucleus": "⁷⁵As", "count": 1, "place_Å": "1.51 -1.41 -1.43", "from_the_nearest_atom_with_the_most_spin_Å": 4.09, "neighbours": "3 Ga at 2.40 to 2.43 Å and 1 Ag at 2.51 Å", "spin_on_each_atom": {"HSE06": 0.054, "DD-PBE0": 0.052, "r²SCAN": 0.053, "PBEsol": 0.048, "PBEsol on the mesh": 0.052}, "spin_in_its_sphere_in_HSE06": {"s": 0.001, "p": 0.029, "d": 0.001}, "isotropic_a_MHz": {"HSE06": 23.2, "DD-PBE0": 17.2, "r²SCAN": 27.5, "PBEsol": 16.8, "PBEsol on the mesh": 18.2}, "axial_b_MHz": {"HSE06": 20.1, "DD-PBE0": 19.4, "r²SCAN": 19.9, "PBEsol": 17.6, "PBEsol on the mesh": 14.9}, "principal_values_in_HSE06_MHz": [63.4, 3.81, 2.24], "axis_of_b_in_HSE06": "-0.09 0.81 0.59", "quadrupole_coupling_eQVzz/h_MHz": {"HSE06": -79.7, "DD-PBE0": -77.0, "r²SCAN": -77.9, "PBEsol": -73.8, "PBEsol on the mesh": -65.1}, "η_in_HSE06": 0.19}, {"nucleus": "⁷⁵As", "count": 1, "caution": "Some of these results are doubtful; see the notes after them.", "place_Å": "4.26 4.26 1.43", "from_the_nearest_atom_with_the_most_spin_Å": 3.96, "neighbours": "4 Ga at 2.46 to 2.47 Å", "spin_on_each_atom": {"HSE06": 0.043, "DD-PBE0": 0.041, "r²SCAN": 0.041, "PBEsol": 0.039, "PBEsol on the mesh": 0.029}, "spin_in_its_sphere_in_HSE06": {"s": 0.002, "p": 0.025}, "isotropic_a_MHz": {"HSE06": 25.0, "DD-PBE0": 19.8, "r²SCAN": 29.3, "PBEsol": 20.7, "PBEsol on the mesh": 16.9}, "axial_b_MHz": {"HSE06": 17.2, "DD-PBE0": 16.5, "r²SCAN": 16.7, "PBEsol": 15.5, "PBEsol on the mesh": 10.8}, "principal_values_in_HSE06_MHz": [59.5, 8.23, 7.32], "axis_of_b_in_HSE06": "0.63 0.68 0.37", "quadrupole_coupling_eQVzz/h_MHz": {"HSE06": -8.03, "DD-PBE0": -7.74, "r²SCAN": -7.14, "PBEsol": -7.47, "PBEsol on the mesh": -0.15}, "η_in_HSE06": 0.81, "notes_on_the_results": {"caution": ["Between the one k-point and the mesh, PBEsol differs by over a third in this shell's quadrupole coupling, so every method is rough there."]}}, {"nucleus": "⁷⁵As", "count": 1, "caution": "Some of these results are doubtful; see the notes after them.", "place_Å": "1.42 4.27 4.27", "from_the_nearest_atom_with_the_most_spin_Å": 3.95, "neighbours": "4 Ga at 2.45 to 2.47 Å", "spin_on_each_atom": {"HSE06": 0.038, "DD-PBE0": 0.037, "r²SCAN": 0.037, "PBEsol": 0.035, "PBEsol on the mesh": 0.027}, "spin_in_its_sphere_in_HSE06": {"s": 0.001, "p": 0.022}, "isotropic_a_MHz": {"HSE06": 20.9, "DD-PBE0": 16.4, "r²SCAN": 25.0, "PBEsol": 17.3, "PBEsol on the mesh": 14.5}, "axial_b_MHz": {"HSE06": 15.5, "DD-PBE0": 14.9, "r²SCAN": 15.1, "PBEsol": 14.0, "PBEsol on the mesh": 10.1}, "principal_values_in_HSE06_MHz": [51.9, 5.88, 5.09], "axis_of_b_in_HSE06": "0.39 0.69 0.61", "quadrupole_coupling_eQVzz/h_MHz": {"HSE06": -6.73, "DD-PBE0": -6.48, "r²SCAN": -5.97, "PBEsol": -6.35, "PBEsol on the mesh": 0.31}, "η_in_HSE06": 0.32, "notes_on_the_results": {"caution": ["Between the one k-point and the mesh, PBEsol differs by over a third in this shell's quadrupole coupling, so every method is rough there."]}}, {"nucleus": "⁶⁹Ga", "count": 1, "place_Å": "2.86 0.00 2.87", "from_the_nearest_atom_with_the_most_spin_Å": 2.42, "neighbours": "4 As at 2.42 to 2.46 Å", "spin_on_each_atom": {"HSE06": 0.003, "DD-PBE0": 0.004, "r²SCAN": 0.002, "PBEsol": 0.004, "PBEsol on the mesh": 0.006}, "spin_in_its_sphere_in_HSE06": {"s": -0.003, "p": -0.004, "d": 0.006}, "isotropic_a_MHz": {"HSE06": -38.5, "DD-PBE0": -28.2, "r²SCAN": -28.1, "PBEsol": -19.5, "PBEsol on the mesh": -13.3}, "axial_b_MHz": {"HSE06": -0.81, "DD-PBE0": -0.71, "r²SCAN": -0.85, "PBEsol": -0.62, "PBEsol on the mesh": -0.44}, "principal_values_in_HSE06_MHz": [-40.1, -38.0, -37.3], "axis_of_b_in_HSE06": "0.05 1.00 0.06"}, {"nucleus": "⁶⁹Ga", "count": 1, "place_Å": "0.00 2.84 2.85", "from_the_nearest_atom_with_the_most_spin_Å": 2.43, "neighbours": "4 As at 2.43 to 2.47 Å", "spin_on_each_atom": {"HSE06": 0.009, "DD-PBE0": 0.01, "r²SCAN": 0.008, "PBEsol": 0.01, "PBEsol on the mesh": 0.009}, "spin_in_its_sphere_in_HSE06": {"s": -0.002, "p": 0.001, "d": 0.007}, "isotropic_a_MHz": {"HSE06": -34.2, "DD-PBE0": -22.1, "r²SCAN": -21.9, "PBEsol": -11.8, "PBEsol on the mesh": -7.97}, "axial_b_MHz": {"HSE06": 2.42, "DD-PBE0": 2.29, "r²SCAN": 2.04, "PBEsol": 2.14, "PBEsol on the mesh": 1.76}, "principal_values_in_HSE06_MHz": [-37.6, -35.6, -29.4], "axis_of_b_in_HSE06": "-0.42 0.67 0.61"}], "agreement_between_methods": {"about": "Each is against HSE06. The overlap is 1 − Σ|s − s′|/Σ(|s| + |s′|) over all atoms, and is 1 where their spins are the same. The counts and the mean are over the shells above that have a principal value of 5 MHz or more in HSE06, and the mean is of the changes' sizes, in the principal value whose axis lies nearest to that of HSE06's largest.", "DD-PBE0": {"overlap_of_the_atoms'_spins": 0.92, "shells_with_the_same_sign_of_a": "8 of 8", "same_strongest_shell": true, "mean_change_in_the_largest_principal_value_percent": 21}, "r²SCAN": {"overlap_of_the_atoms'_spins": 0.94, "shells_with_the_same_sign_of_a": "8 of 8", "same_strongest_shell": true, "mean_change_in_the_largest_principal_value_percent": 14}, "PBEsol": {"overlap_of_the_atoms'_spins": 0.83, "shells_with_the_same_sign_of_a": "8 of 8", "same_strongest_shell": true, "mean_change_in_the_largest_principal_value_percent": 34}}, "host_crystal": {"space_group": "F-43m", "primitive_cell_Å": ["2.8340 -2.8341 0.0000", "-2.8340 0.0000 -2.8340", "2.8340 2.8341 0.0000"], "supercell_matrix": [[3, 6, 3], [3, 0, 3], [3, 0, -3]], "nearest_image_Å": 17}, "run_times": ["a rough start in PBEsol or PBEsol+U, an HSE06 relaxation, and the couplings in HSE06 and then in the three other methods, and in PBEsol on a mesh, in VASP (216 atoms): 15,522 s on 32 vCPUs (Intel Xeon)."]}